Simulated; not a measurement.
{"formula": "YUO4", "space_group": "R-3m", "property": "altermagnetism and spin splitting", "method": {"name": "r²SCAN+U (U = 1 eV on uranium)", "program": "dft", "known_error": "Its classing of a given order agreed with a second analysis for all 137 antiferromagnets in our tests, so it is as sure as the calculated order and structure."}, "notes": ["The values leave out spin–orbit coupling.", "The remaining notes are on the crystal's structure and ground state.", "The moments on uranium are the spins alone, without the orbital moment, which opposes the spin and is usually as large or larger. The real moments on uranium, and their order, may be quite different, or they may vanish.", "An order of f orbitals can distort a crystal far more here than it really does.", "In our tests on UO₂, CeO₂ and CeF₃, the gap in r²SCAN+U was about 1 to 3 eV too narrow (against the measured gaps in Chen and Kaltsoyannis, J. Phys. Chem. C 126, 11426, 2022; Lukens et al., Chemical Science, 2023; and Itoh et al., Journal of Luminescence, 2009).", "With spin–orbit coupling a gap in r²SCAN+U is usually too narrow, so it needn't be nearer the real one than the gap without.", "r²SCAN+U can choose the wrong magnetic order, or give one to a crystal that really has none."], "caution": "The crystal's structure or ground state is in some doubt; see the notes after the results.", "structure": {"cell": {"a": 3.866, "c": 17.867}, "sites": [["Y", "3a", 0, 0, 0], ["U", "3b", 0, 0, 0.5], ["O", "6c", 0, 0, 0.1312], ["O", "6c", 0, 0, 0.3808]], "relaxed_in": "r²SCAN+U (U = 1 eV on uranium)", "starting_structure": "a calculated one from the Alexandria database"}, "values": {"is_altermagnet": false, "largest_spin_moment_within_a_sphere_μB": 0.86}, "ground_state": {"method": "r²SCAN+U", "program": "dft", "energy_above_hull_meV_per_atom": 0, "magnetic_order": "antiferromagnetic"}, "notes_on_the_results": {"notes": ["In the calculated order, spins are opposed in 2/3 of the U–U pairs at 3.87 Å. The real crystal's pattern can be another.", "It isn't an altermagnet, since a translation takes one spin's atoms to the other's, which makes the two spins' bands the same at every k-point. None of the orders that were searched is one.", "The remaining notes are on the crystal's structure and ground state.", "An order of the f orbitals strains the crystal by up to 1.8% and shifts atoms by up to 0.01 Å, which is averaged out in the structure that is given."]}}